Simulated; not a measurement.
{"subject": "A step of wet etching: the Si–N bond of Si(NHSiH₃)₃–NH₂, attacked in water by water, helped by H₂SO₄, with 3 further water molecules", "context": "The cluster is a free molecule that stands for one site of silicon nitride, with no lattice to hold it. The etchant is met in hot sulfuric acid. Clusters and etchants are crossed systematically, so this needn't be a workable etch, and one step's rate isn't a film's etch rate.", "cluster_smiles": "[SiH3]N[Si:1](N[SiH3])(N[SiH3])[NH2:2]", "etchant_smiles": "[OH2:3].OS(O)(=O)=O", "numbered_atoms": "1 is the centre, 2 leaves it, and 3 or an atom like it attacks. Protons on N, O, S and halogens are free to move, so the names are of the starting forms.", "total_charge": 0, "method": {"search": "A learned potential (OrbMol-v2), with a correction for the solvent that we fitted to DFT, searched at random for the complexes, intermediates and saddles, with protons passing directly or by way of the other molecules. It kept only paths on which the named etchant breaks the named bond, though a water may bind the centre too, and which leave the cluster's other bonds whole. So an attack by another of the molecules, on another bond or on a capping group may be faster. Most of that search ran on a quicker network that we taught to copy the potential, which then refined the lowest. All structures are closed shells, so no path by way of radicals, or of the solid's own electrons and holes, was searched.", "structures_and_vibrations": "B3LYP-D4 in PySCF, in a C-PCM continuum of water with SMD's radii (but at least 2 Å for metals), then converged the lowest candidates, followed each saddle downhill to both its ends by relaxations in short steps, and gave the vibrations, by differences of its forces. Its basis is def2-SVP on H to F, and def2-TZVP on heavier atoms without the main groups' f functions, with diffuse functions on N, chalcogens and halogens. Every structure, vibration and energy here is from DFT or beyond. ", "energies": "Final energies are single points by PySCF, in the def2-TZVPD basis with density fitting, in SMD's continuum of water at 25 °C, with SMD18's radii for Br and I and at least 2 Å for each metal. Elements past Kr have def2's scalar-relativistic core potentials, and there is no other relativity, no spin–orbit coupling and no counterpoise correction. The second continuum is C-PCM, with 1.2 times the van der Waals radii (1.32 Å for H, and at least 2.4 Å for metals) and no surface tensions. The values in a vacuum are on the same structures. There most ions with two or more negative charges don't bind their last electrons, which only the basis holds in. CCSD(T) is a composite estimate of its basis limit in a vacuum, with ωB97M-V's solvation energy added: Hartree–Fock in quadruple zeta, MP2's correlation extrapolated from triple and quadruple zeta (both by PySCF), and Psi4's DLPNO-CCSD(T) less its local MP2 in triple zeta, with its normal cut-offs, but for a tight one on pairs and looser ones on triples. The bases are jun-cc-pV(n+d)Z for H, B to F and Al to Cl, cc-pwCVnZ for the d block, and aug-cc-pwCVnZ less its highest diffuse shell for the heavier p block, with core potentials from Cu on. The d block's outer cores and the heavier p block's d shells are correlated, and other cores are frozen. On 14 small reactions of ours, the local approximation was 0.014 eV (0.6% of their mean size) from canonical CCSD(T) on average, and at most 0.04 eV (3%), and bound every complex a little too weakly.", "charges_and_bond_orders": "Charges, Wiberg's bond orders (both in intrinsic atomic orbitals) and frontier levels are ωB97M-V's in SMD. Atoms are numbered by their lines in that point's own structure, and angles are in degrees.", "free_energies": "A free energy adds to each method's energy the zero-point and thermal terms of a rigid rotor and harmonic oscillator, with Grimme's free-rotor entropy for soft modes, at 1 mol/L. Each state is the lowest arrangement that was found for it, with no symmetry number or entropy of conformers, so values are for one bond. Changes of conformer and of hydrogen bonds, the moves of protons away from an intermediate's centre or within the reactants' and products' complexes, and a metal's uptake of water are all taken to be fast.", "barriers_and_rates": "The barrier is the largest rise in free energy along the path, from the separate reactants, their complex, or any intermediate that is reached before that rise's top. B3LYP-D4, with estimated thermal terms, judges which minima off the path are so reached. But where such a minimum seemed deep enough to raise the barrier, and its way in lay within about 30 kJ/mol of that top, ωB97M-V at 25 °C settles it for all methods. Every method's barrier is along the path that is lowest by ωB97M-V, which needn't be its own lowest. Rates are Eyring's, with no tunnelling or recrossing. The continuum is that of pure water at 25 °C at every temperature, which is a rough stand-in for a hot or concentrated bath, and its own entropy is counted in the energy. Bringing molecules together costs a gas's entropy here, so a barrier from the separate reactants probably grows too fast with temperature, by roughly 15 kJ/mol in 100 K, and these rates give no reliable activation energy."}, "known_errors": "These calculations missed their check against measurements, in every method. On 31 measured rates of molecules in water, ωB97M-V's barriers are 13 kJ/mol (17%) off on average, which is over a hundredfold in rate. It orders 49 of 53 clearly different pairs of molecules' rates rightly, but its differences are about as far off as the measured ones are large. Against 19 etch rates of Si, Ge and their compounds, each taken as one site's barrier, it's 27 kJ/mol (30%) off, and orders only 16 of 21 clear pairs rightly, so it doesn't predict selectivities. Its 22 activation energies are 30 kJ/mol (51%) too low on average. No molecule tested an oxidation, fluoride's attack on Si, or any bond of Si or Ge but Si–O, and nothing tested HfO₂, ZrO₂, a low-k film or any III–V compound but AlN. For Si–N bonds, ωB97M-V's barriers are 38 kJ/mol (40%) too low on average against six etch rates of silicon nitride, and they wrongly make it faster than silica in dilute HF. Water's own path also runs in such a bath, so a barrier above water's doesn't mean that this etchant slows the step. In our own tests, three new searches in place of the one, with an earlier and less thorough way of following them up, moved 102 barriers by 4 kJ/mol (6%) on average, 13 of them by over 10, and by at most 26. Converging and vibrating the structures again in a triple-zeta basis on every atom moved 21 smaller cases' barriers by 1.2 kJ/mol (1.4%) on average, and by at most 4. The forces leave out the grid's response. Adding it, on a finer grid, moved 34 structures' free energies by 0.3 kJ/mol on average (0.4% of a typical barrier), and by at most 3.", "separate_reactants": {"about": "The zero of every level is the cluster alone at 1 mol/L, and the etchant together with its waters at 1 mol/L, each in the continuum. That leaves out the coming together of HSO₄⁻ and H₃O⁺ from a dilute bath, whose free energy is +13 kJ/mol by ωB97M-V at 1 mol/L, from three waters round each.", "cluster": {"centre": "Si2", "centre's_charge": 1.76, "centre's_neighbours": [{"atoms": "Si2–N1", "group": "NH₂, which leaves", "length_ang": 1.716, "bond_order": 0.82, "charge": -1.05, "hydrogen_bonds_accepted": 0}, {"atoms": "Si2–N3", "group": "NH(Si)", "length_ang": 1.729, "bond_order": 0.73, "charge": -1.2, "hydrogen_bonds_accepted": 0, "angle_from_the_leaving_atom": 116}, {"atoms": "Si2–N5", "group": "NH(Si)", "length_ang": 1.72, "bond_order": 0.76, "charge": -1.19, "hydrogen_bonds_accepted": 0, "angle_from_the_leaving_atom": 109}, {"atoms": "Si2–N7", "group": "NH(Si)", "length_ang": 1.724, "bond_order": 0.75, "charge": -1.2, "hydrogen_bonds_accepted": 0, "angle_from_the_leaving_atom": 110}], "highest_filled_eV": -9.426, "lowest_empty_eV": 0.859}, "etchant_with_its_waters": {"molecules": "HSO₄⁻ + H₃O⁺ + 3 H₂O", "highest_filled_eV": -10.392}}, "mechanism": "associative: the centre takes a new group, and the bond breaks afterwards", "lowest_path_found": [{"point": "the reactants' complex", "molecules": "Si₄H₁₅N₄⁺ + HSO₄⁻ + 4 H₂O", "free_energy_at_25_C_kJ_per_mol": {"ωB97M-V": -25.2, "PBE0-D3(BJ)": -27.7, "r²SCAN-D4": -24.9, "LC-ωPBE-D3(BJ)": -27.3, "ωB97M-V in C-PCM": -32.1}, "energy_without_thermal_terms_by_ωB97M-V_kJ_per_mol": -84.9, "centre": "Si3", "centre's_charge": 1.76, "centre's_neighbours": [{"atoms": "Si3–N8", "group": "NH₃, which leaves", "length_ang": 1.844, "bond_order": 0.55, "charge": -0.79, "hydrogen_bonds_accepted": 0}, {"atoms": "Si3–N2", "group": "NH(Si)", "length_ang": 1.702, "bond_order": 0.82, "charge": -1.18, "hydrogen_bonds_accepted": 0, "angle_from_the_leaving_atom": 103}, {"atoms": "Si3–N4", "group": "NH(Si)", "length_ang": 1.694, "bond_order": 0.84, "charge": -1.19, "hydrogen_bonds_accepted": 0, "angle_from_the_leaving_atom": 107}, {"atoms": "Si3–N6", "group": "NH(Si)", "length_ang": 1.694, "bond_order": 0.83, "charge": -1.19, "hydrogen_bonds_accepted": 0, "angle_from_the_leaving_atom": 106}]}, {"point": "saddle 1", "what": "Between the two ends of its descents, Si3–O9 forms.", "unstable_mode_per_cm": "68i", "that_mode_mostly_changes": ["Si3–O9"], "free_energy_at_25_C_kJ_per_mol": {"ωB97M-V": 9.6, "PBE0-D3(BJ)": 14.9, "r²SCAN-D4": 12.4, "LC-ωPBE-D3(BJ)": 10.5, "ωB97M-V in C-PCM": 8.7}, "energy_without_thermal_terms_by_ωB97M-V_kJ_per_mol": -67.2, "centre": "Si3", "centre's_charge": 1.72, "centre's_neighbours": [{"atoms": "Si3–N8", "group": "NH₃, which leaves", "length_ang": 1.91, "bond_order": 0.5, "charge": -0.76, "hydrogen_bonds_accepted": 0}, {"atoms": "Si3–N2", "group": "NH(Si)", "length_ang": 1.726, "bond_order": 0.78, "charge": -1.16, "hydrogen_bonds_accepted": 1, "angle_from_the_leaving_atom": 97}, {"atoms": "Si3–N4", "group": "NH(Si)", "length_ang": 1.705, "bond_order": 0.81, "charge": -1.19, "hydrogen_bonds_accepted": 0, "angle_from_the_leaving_atom": 98}, {"atoms": "Si3–N6", "group": "NH(Si)", "length_ang": 1.708, "bond_order": 0.82, "charge": -1.17, "hydrogen_bonds_accepted": 0, "angle_from_the_leaving_atom": 95}, {"atoms": "Si3–O9", "group": "OH₂", "length_ang": 2.369, "bond_order": 0.18, "charge": -0.72, "hydrogen_bonds_accepted": 0, "angle_from_the_leaving_atom": 176}]}, {"point": "intermediate 1", "what": "an adduct", "molecules": "Si₄H₁₇N₄O⁺ + HSO₄⁻ + 3 H₂O", "free_energy_at_25_C_kJ_per_mol": {"ωB97M-V": -2.8, "PBE0-D3(BJ)": -0.6, "r²SCAN-D4": -2.8, "LC-ωPBE-D3(BJ)": -5.6, "ωB97M-V in C-PCM": -2.1}, "energy_without_thermal_terms_by_ωB97M-V_kJ_per_mol": -81.7, "centre": "Si3", "centre's_charge": 1.71, "centre's_neighbours": [{"atoms": "Si3–N8", "group": "NH₃, which leaves", "length_ang": 1.99, "bond_order": 0.43, "charge": -0.75, "hydrogen_bonds_accepted": 0}, {"atoms": "Si3–N2", "group": "NH(Si)", "length_ang": 1.749, "bond_order": 0.74, "charge": -1.16, "hydrogen_bonds_accepted": 1, "angle_from_the_leaving_atom": 91}, {"atoms": "Si3–N4", "group": "NH(Si)", "length_ang": 1.73, "bond_order": 0.76, "charge": -1.19, "hydrogen_bonds_accepted": 0, "angle_from_the_leaving_atom": 92}, {"atoms": "Si3–N6", "group": "NH(Si)", "length_ang": 1.722, "bond_order": 0.8, "charge": -1.17, "hydrogen_bonds_accepted": 0, "angle_from_the_leaving_atom": 90}, {"atoms": "Si3–O9", "group": "OH₂", "length_ang": 1.942, "bond_order": 0.38, "charge": -0.7, "hydrogen_bonds_accepted": 0, "angle_from_the_leaving_atom": 177}]}, {"point": "saddle 2", "what": "Between the two ends of its descents, H26 moves from O14 to N6.", "unstable_mode_per_cm": "813i", "that_mode_mostly_changes": ["N6–H26", "O14–H26"], "free_energy_at_25_C_kJ_per_mol": {"ωB97M-V": 9.0, "PBE0-D3(BJ)": 6.2, "r²SCAN-D4": 3.6, "LC-ωPBE-D3(BJ)": 2.4, "ωB97M-V in C-PCM": 7.8}, "energy_without_thermal_terms_by_ωB97M-V_kJ_per_mol": -62.0, "centre": "Si3", "centre's_charge": 1.71, "centre's_neighbours": [{"atoms": "Si3–N8", "group": "NH₃, which leaves", "length_ang": 1.978, "bond_order": 0.45, "charge": -0.76, "hydrogen_bonds_accepted": 0}, {"atoms": "Si3–N2", "group": "NH(Si)", "length_ang": 1.715, "bond_order": 0.82, "charge": -1.16, "hydrogen_bonds_accepted": 0, "angle_from_the_leaving_atom": 91}, {"atoms": "Si3–N4", "group": "NH(Si)", "length_ang": 1.718, "bond_order": 0.78, "charge": -1.19, "hydrogen_bonds_accepted": 0, "angle_from_the_leaving_atom": 92}, {"atoms": "Si3–N6", "group": "NH(Si)", "length_ang": 1.791, "bond_order": 0.66, "charge": -1.08, "hydrogen_bonds_accepted": 1, "angle_from_the_leaving_atom": 90}, {"atoms": "Si3–O16", "group": "OH₂", "length_ang": 1.941, "bond_order": 0.38, "charge": -0.7, "hydrogen_bonds_accepted": 0, "angle_from_the_leaving_atom": 177}], "other_changing_bonds": [{"atoms": "N6–H26", "length_ang": 1.365, "bond_order": 0.35}, {"atoms": "O14–H26", "length_ang": 1.162, "bond_order": 0.48}]}, {"point": "intermediate 2", "what": "an adduct", "molecules": "Si₄H₁₈N₄O²⁺ + SO₄²⁻ + 3 H₂O", "free_energy_at_25_C_kJ_per_mol": {"ωB97M-V": -1.7, "PBE0-D3(BJ)": -2.2, "r²SCAN-D4": -3.2, "LC-ωPBE-D3(BJ)": -9.6, "ωB97M-V in C-PCM": 3.3}, "energy_without_thermal_terms_by_ωB97M-V_kJ_per_mol": -83.9, "centre": "Si3", "centre's_charge": 1.72, "centre's_neighbours": [{"atoms": "Si3–N8", "group": "NH₃, which leaves", "length_ang": 1.989, "bond_order": 0.44, "charge": -0.76, "hydrogen_bonds_accepted": 0}, {"atoms": "Si3–N2", "group": "NH(Si)", "length_ang": 1.707, "bond_order": 0.85, "charge": -1.16, "hydrogen_bonds_accepted": 0, "angle_from_the_leaving_atom": 90}, {"atoms": "Si3–N4", "group": "NH(Si)", "length_ang": 1.712, "bond_order": 0.79, "charge": -1.19, "hydrogen_bonds_accepted": 0, "angle_from_the_leaving_atom": 92}, {"atoms": "Si3–N6", "group": "NH₂(Si)", "length_ang": 1.846, "bond_order": 0.58, "charge": -0.95, "hydrogen_bonds_accepted": 0, "angle_from_the_leaving_atom": 87}, {"atoms": "Si3–O16", "group": "OH₂", "length_ang": 1.875, "bond_order": 0.43, "charge": -0.71, "hydrogen_bonds_accepted": 0, "angle_from_the_leaving_atom": 175}]}, {"point": "saddle 3", "what": "Between the two ends of its descents, H39 moves from O16 to O14.", "unstable_mode_per_cm": "772i", "that_mode_mostly_changes": ["O14–H39", "O16–H39"], "free_energy_at_25_C_kJ_per_mol": {"ωB97M-V": -12.4, "PBE0-D3(BJ)": -12.2, "r²SCAN-D4": -16.7, "LC-ωPBE-D3(BJ)": -19.7, "ωB97M-V in C-PCM": -9.7}, "energy_without_thermal_terms_by_ωB97M-V_kJ_per_mol": -83.5, "note": "By ωB97M-V, with the thermal terms, it lies under a neighbouring minimum, and so is no barrier from that side.", "centre": "Si3", "centre's_charge": 1.71, "centre's_neighbours": [{"atoms": "Si3–N8", "group": "NH₃, which leaves", "length_ang": 2.018, "bond_order": 0.43, "charge": -0.76, "hydrogen_bonds_accepted": 0}, {"atoms": "Si3–N2", "group": "NH(Si)", "length_ang": 1.721, "bond_order": 0.8, "charge": -1.17, "hydrogen_bonds_accepted": 0, "angle_from_the_leaving_atom": 90}, {"atoms": "Si3–N4", "group": "NH(Si)", "length_ang": 1.72, "bond_order": 0.82, "charge": -1.16, "hydrogen_bonds_accepted": 0, "angle_from_the_leaving_atom": 88}, {"atoms": "Si3–N6", "group": "NH₂(Si)", "length_ang": 1.876, "bond_order": 0.54, "charge": -0.95, "hydrogen_bonds_accepted": 0, "angle_from_the_leaving_atom": 85}, {"atoms": "Si3–O16", "group": "OH₂", "length_ang": 1.776, "bond_order": 0.52, "charge": -0.78, "hydrogen_bonds_accepted": 0, "angle_from_the_leaving_atom": 174}], "other_changing_bonds": [{"atoms": "O14–H39", "length_ang": 1.22, "bond_order": 0.42}, {"atoms": "O16–H39", "length_ang": 1.203, "bond_order": 0.42}]}, {"point": "intermediate 3", "what": "an adduct", "molecules": "Si₄H₁₇N₄O⁺ + HSO₄⁻ + 3 H₂O", "free_energy_at_25_C_kJ_per_mol": {"ωB97M-V": -42.6, "PBE0-D3(BJ)": -39.6, "r²SCAN-D4": -42.9, "LC-ωPBE-D3(BJ)": -46.9, "ωB97M-V in C-PCM": -47.9}, "energy_without_thermal_terms_by_ωB97M-V_kJ_per_mol": -123.8, "centre": "Si3", "centre's_charge": 1.73, "centre's_neighbours": [{"atoms": "Si3–N8", "group": "NH₃, which leaves", "length_ang": 2.0, "bond_order": 0.42, "charge": -0.76, "hydrogen_bonds_accepted": 0}, {"atoms": "Si3–N2", "group": "NH(Si)", "length_ang": 1.721, "bond_order": 0.79, "charge": -1.18, "hydrogen_bonds_accepted": 0, "angle_from_the_leaving_atom": 93}, {"atoms": "Si3–N4", "group": "NH(Si)", "length_ang": 1.74, "bond_order": 0.73, "charge": -1.19, "hydrogen_bonds_accepted": 0, "angle_from_the_leaving_atom": 91}, {"atoms": "Si3–N6", "group": "NH₂(Si)", "length_ang": 2.015, "bond_order": 0.42, "charge": -0.93, "hydrogen_bonds_accepted": 0, "angle_from_the_leaving_atom": 176}, {"atoms": "Si3–O16", "group": "OH", "length_ang": 1.663, "bond_order": 0.74, "charge": -0.89, "hydrogen_bonds_accepted": 1, "angle_from_the_leaving_atom": 85}]}, {"point": "saddle 4", "what": "Between the two ends of its descents, Si3–N8 breaks.", "unstable_mode_per_cm": "108i", "that_mode_mostly_changes": ["Si3–N8"], "free_energy_at_25_C_kJ_per_mol": {"ωB97M-V": -9.3, "PBE0-D3(BJ)": -8.5, "r²SCAN-D4": -13.5, "LC-ωPBE-D3(BJ)": -10.9, "ωB97M-V in C-PCM": -9.8}, "energy_without_thermal_terms_by_ωB97M-V_kJ_per_mol": -85.5, "centre": "Si3", "centre's_charge": 1.78, "centre's_neighbours": [{"atoms": "Si3–N8", "group": "NH₃, which leaves", "length_ang": 2.659, "bond_order": 0.14, "charge": -0.82, "hydrogen_bonds_accepted": 0}, {"atoms": "Si3–N2", "group": "NH(Si)", "length_ang": 1.699, "bond_order": 0.82, "charge": -1.19, "hydrogen_bonds_accepted": 0, "angle_from_the_leaving_atom": 85}, {"atoms": "Si3–N4", "group": "NH(Si)", "length_ang": 1.705, "bond_order": 0.79, "charge": -1.18, "hydrogen_bonds_accepted": 0, "angle_from_the_leaving_atom": 84}, {"atoms": "Si3–N6", "group": "NH₂(Si)", "length_ang": 1.892, "bond_order": 0.52, "charge": -0.94, "hydrogen_bonds_accepted": 0, "angle_from_the_leaving_atom": 174}, {"atoms": "Si3–O16", "group": "OH", "length_ang": 1.639, "bond_order": 0.77, "charge": -0.88, "hydrogen_bonds_accepted": 1, "angle_from_the_leaving_atom": 76}]}, {"point": "the products' complex", "molecules": "Si₄H₁₄N₃O⁺ + SO₄²⁻ + NH₄⁺ + 3 H₂O", "free_energy_at_25_C_kJ_per_mol": {"ωB97M-V": -79.2, "PBE0-D3(BJ)": -85.3, "r²SCAN-D4": -84.4, "LC-ωPBE-D3(BJ)": -86.2, "ωB97M-V in C-PCM": -84.0}, "energy_without_thermal_terms_by_ωB97M-V_kJ_per_mol": -144.1, "centre": "Si3", "centre's_charge": 1.8, "centre's_neighbours": [{"atoms": "Si3–N8", "group": "NH₄, which leaves", "length_ang": 4.468, "bond_order": 0, "charge": -0.62, "hydrogen_bonds_accepted": 0}, {"atoms": "Si3–N2", "group": "NH₂(Si)", "length_ang": 1.835, "bond_order": 0.56, "charge": -0.97, "hydrogen_bonds_accepted": 0}, {"atoms": "Si3–N4", "group": "NH(Si)", "length_ang": 1.692, "bond_order": 0.83, "charge": -1.19, "hydrogen_bonds_accepted": 0}, {"atoms": "Si3–N6", "group": "NH(Si)", "length_ang": 1.691, "bond_order": 0.82, "charge": -1.2, "hydrogen_bonds_accepted": 0}, {"atoms": "Si3–O9", "group": "OH", "length_ang": 1.622, "bond_order": 0.8, "charge": -0.89, "hydrogen_bonds_accepted": 1}]}], "barrier": {"at_25_C_kJ_per_mol": {"ωB97M-V": 34.7, "PBE0-D3(BJ)": 42.6, "r²SCAN-D4": 37.3, "LC-ωPBE-D3(BJ)": 37.9, "ωB97M-V in C-PCM": 40.8}, "range_over_the_methods_kJ_per_mol": 7.9, "that_range_as_percent_of_ωB97M-V's_barrier": 23, "by_ωB97M-V_it_runs": "from the reactants' complex to saddle 1", "its_parts_by_ωB97M-V_kJ_per_mol": {"energy_in_a_vacuum": 127.3, "the_continuum": -109.5, "zero_point_energy": 8.9, "thermal_enthalpy": -6.3, "minus_T_times_entropy": 14.4}, "the_same_rise_by_the_structures'_B3LYP-D4_kJ_per_mol": 48.2}, "rates": [{"celsius": 25, "barrier_by_ωB97M-V_kJ_per_mol": 34.7, "log10_of_the_rate_per_second_with_1_mol_per_L_of_etchant_with_its_parts_together": {"ωB97M-V": 6.7, "PBE0-D3(BJ)": 5.3, "r²SCAN-D4": 6.3, "LC-ωPBE-D3(BJ)": 6.2, "ωB97M-V in C-PCM": 5.6}}, {"celsius": 80, "barrier_by_ωB97M-V_kJ_per_mol": 36.7, "log10_of_the_rate_per_second_with_1_mol_per_L_of_etchant_with_its_parts_together": {"ωB97M-V": 7.4, "PBE0-D3(BJ)": 6.3, "r²SCAN-D4": 7.1, "LC-ωPBE-D3(BJ)": 7.0, "ωB97M-V in C-PCM": 6.5}}, {"celsius": 160, "barrier_by_ωB97M-V_kJ_per_mol": 39.6, "log10_of_the_rate_per_second_with_1_mol_per_L_of_etchant_with_its_parts_together": {"ωB97M-V": 8.2, "PBE0-D3(BJ)": 7.2, "r²SCAN-D4": 7.9, "LC-ωPBE-D3(BJ)": 7.8, "ωB97M-V in C-PCM": 7.5}}], "another_path": {"mechanism": "associative: the centre takes a new group, and the bond breaks afterwards", "points": ["the reactants' complex", {"point": "saddle 5", "what": "Between the two ends of its descents, Si3–O16 forms.", "unstable_mode_per_cm": "86i", "that_mode_mostly_changes": ["Si3–O16"], "free_energy_at_25_C_kJ_per_mol": {"ωB97M-V": 20.4, "PBE0-D3(BJ)": 21.5, "r²SCAN-D4": 23.0, "LC-ωPBE-D3(BJ)": 15.5, "ωB97M-V in C-PCM": 28.2}, "energy_without_thermal_terms_by_ωB97M-V_kJ_per_mol": -59.4, "centre": "Si3", "centre's_charge": 1.75, "centre's_neighbours": [{"atoms": "Si3–N8", "group": "NH₃, which leaves", "length_ang": 1.823, "bond_order": 0.6, "charge": -0.79, "hydrogen_bonds_accepted": 0}, {"atoms": "Si3–N2", "group": "NH₂(Si)", "length_ang": 1.854, "bond_order": 0.57, "charge": -0.95, "hydrogen_bonds_accepted": 0, "angle_from_the_leaving_atom": 96}, {"atoms": "Si3–N4", "group": "NH(Si)", "length_ang": 1.69, "bond_order": 0.89, "charge": -1.16, "hydrogen_bonds_accepted": 0, "angle_from_the_leaving_atom": 115}, {"atoms": "Si3–N6", "group": "NH(Si)", "length_ang": 1.689, "bond_order": 0.83, "charge": -1.19, "hydrogen_bonds_accepted": 0, "angle_from_the_leaving_atom": 114}, {"atoms": "Si3–O16", "group": "OH₂", "length_ang": 2.425, "bond_order": 0.17, "charge": -0.75, "hydrogen_bonds_accepted": 0, "angle_from_the_leaving_atom": 78}]}, "intermediate 2", "saddle 3", "intermediate 3", "saddle 4", "the products' complex"], "barrier_at_25_C_kJ_per_mol": {"ωB97M-V": 45.6, "PBE0-D3(BJ)": 49.2, "r²SCAN-D4": 48.0, "LC-ωPBE-D3(BJ)": 42.8, "ωB97M-V in C-PCM": 60.3}}, "other_minima": [{"point": "intermediate 4", "what": "an adduct", "molecules": "Si₄H₁₆N₄SO₄ + 4 H₂O", "free_energy_at_25_C_kJ_per_mol": {"ωB97M-V": -37.8, "PBE0-D3(BJ)": -33.8, "r²SCAN-D4": -30.7, "LC-ωPBE-D3(BJ)": -45.6, "ωB97M-V in C-PCM": -37.7}, "energy_without_thermal_terms_by_ωB97M-V_kJ_per_mol": -112.6, "centre": "Si3", "centre's_charge": 1.71, "centre's_neighbours": [{"atoms": "Si3–N8", "group": "NH₃, which leaves", "length_ang": 1.98, "bond_order": 0.45, "charge": -0.77, "hydrogen_bonds_accepted": 0}, {"atoms": "Si3–N2", "group": "NH(Si)", "length_ang": 1.716, "bond_order": 0.81, "charge": -1.17, "hydrogen_bonds_accepted": 0, "angle_from_the_leaving_atom": 91}, {"atoms": "Si3–N4", "group": "NH(Si)", "length_ang": 1.713, "bond_order": 0.83, "charge": -1.17, "hydrogen_bonds_accepted": 0, "angle_from_the_leaving_atom": 92}, {"atoms": "Si3–N6", "group": "NH₂(Si)", "length_ang": 1.865, "bond_order": 0.53, "charge": -0.96, "hydrogen_bonds_accepted": 0, "angle_from_the_leaving_atom": 87}, {"atoms": "Si3–O13", "group": "O(S)", "length_ang": 1.816, "bond_order": 0.48, "charge": -0.94, "hydrogen_bonds_accepted": 0, "angle_from_the_leaving_atom": 174}]}], "ways_into_side_wells": [{"from": "the reactants' complex", "to": "intermediate 4", "point": "saddle 6", "what": "Between the two ends of its descents, Si3–O13 forms.", "unstable_mode_per_cm": "84i", "that_mode_mostly_changes": ["Si3–O13"], "free_energy_at_25_C_kJ_per_mol": {"ωB97M-V": 24.3, "PBE0-D3(BJ)": 22.9, "r²SCAN-D4": 28.3, "LC-ωPBE-D3(BJ)": 17.6, "ωB97M-V in C-PCM": 25.9}, "energy_without_thermal_terms_by_ωB97M-V_kJ_per_mol": -52.7, "centre": "Si3", "centre's_charge": 1.75, "centre's_neighbours": [{"atoms": "Si3–N8", "group": "NH₃, which leaves", "length_ang": 1.832, "bond_order": 0.6, "charge": -0.78, "hydrogen_bonds_accepted": 0}, {"atoms": "Si3–N2", "group": "NH(Si)", "length_ang": 1.743, "bond_order": 0.73, "charge": -1.19, "hydrogen_bonds_accepted": 0, "angle_from_the_leaving_atom": 96}, {"atoms": "Si3–N4", "group": "NH(Si)", "length_ang": 1.688, "bond_order": 0.9, "charge": -1.15, "hydrogen_bonds_accepted": 0, "angle_from_the_leaving_atom": 121}, {"atoms": "Si3–N6", "group": "NH₂(Si)", "length_ang": 1.833, "bond_order": 0.58, "charge": -0.96, "hydrogen_bonds_accepted": 0, "angle_from_the_leaving_atom": 113}, {"atoms": "Si3–O13", "group": "O(S)", "length_ang": 2.193, "bond_order": 0.25, "charge": -0.98, "hydrogen_bonds_accepted": 0, "angle_from_the_leaving_atom": 82}]}], "net_reaction": {"about": "That bond's reaction with the neutral reagent, between separate molecules in the continuum with no explicit water, each at 1 mol/L but for water, which is pure. Against eight measured equilibria, ωB97M-V's net reactions are 28 kJ/mol (109%) too favourable for the four in which HF replaces a borate's OH, and 6 (47%) off on average for the rest.", "smiles": "N[Si](N[SiH3])(N[SiH3])N[SiH3] + O >> N + O[Si](N[SiH3])(N[SiH3])N[SiH3]", "free_energy_at_25_C_kJ_per_mol": {"ωB97M-V": -50.5, "PBE0-D3(BJ)": -47.7, "r²SCAN-D4": -52.7, "LC-ωPBE-D3(BJ)": -47.5, "CCSD(T)": -50.1, "ωB97M-V in C-PCM": -55.2}, "energy_without_thermal_terms_by_ωB97M-V_kJ_per_mol": -41.2}, "other_saddles_or_held_points": {"about": "These are the structures' own B3LYP-D4 energies, with no thermal terms, above the reactants' complex. None is on the paths above.", "list": [{"between": ["intermediate 4", "an adduct"], "is_a_saddle": true, "energy_kJ_per_mol": 24.2, "changing_bonds_ang": ["Si–O 2.57"]}, {"between": ["intermediate 4", "an adduct"], "is_a_saddle": true, "energy_kJ_per_mol": 30.3, "changing_bonds_ang": ["O–H 1.18", "O–H 1.03", "O–H 1.24"]}, {"between": ["intermediate 3", "an adduct"], "is_a_saddle": true, "energy_kJ_per_mol": 37.0, "changing_bonds_ang": ["Si–O 3.10", "O–H 1.29", "O–H 1.14"]}]}, "starts_in_the_search": 9218, "series": ["Si–NH₂, with NH₂ or NHSiH₃ on the centre, in which what changes is the number of NHSiH₃ groups on the centre", "Si(NHSiH₃)₃–NH₂ with each etchant"], "structures_ang": {"the separate cluster": ["N -1.683 1.967 0.838", "Si -0.598 0.756 0.290", "N 0.693 1.296 -0.725", "Si 1.184 0.576 -2.216", "N 0.126 0.011 1.661", "Si 1.791 -0.418 1.836", "N -1.451 -0.433 -0.621", "Si -1.485 -2.130 -0.303", "H -1.323 2.717 1.427", "H -2.371 2.342 0.186", "H 1.184 2.150 -0.459", "H 2.419 1.266 -2.667", "H 1.474 -0.873 -2.068", "H 0.166 0.707 -3.294", "H -0.473 -0.176 2.466", "H 2.691 0.764 1.925", "H 2.274 -1.250 0.705", "H 1.926 -1.196 3.094", "H -2.026 -0.116 -1.403", "H -2.265 -2.776 -1.390", "H -2.129 -2.464 0.996", "H -0.123 -2.722 -0.276"], "the reactants' complex": ["Si 2.189 1.282 -3.702", "N 2.118 1.308 -1.966", "Si 0.968 0.565 -0.954", "N 0.647 -1.053 -1.341", "Si 1.754 -2.322 -1.742", "N -0.450 1.475 -0.778", "Si -0.736 3.094 -1.322", "N 1.793 0.577 0.695", "O -2.880 -3.258 3.269", "O -2.407 -0.486 3.534", "S -1.617 0.206 2.518", "O -2.314 0.276 1.227", "O -1.107 1.497 2.961", "O -0.310 -0.662 2.276", "O -0.884 -2.975 1.398", "O -2.206 -1.768 -0.691", "O 1.166 2.942 2.132", "H 0.930 0.671 -4.187", "H 2.324 2.659 -4.236", "H 3.337 0.480 -4.196", "H 2.832 1.877 -1.507", "H -0.344 -1.322 -1.291", "H 3.108 -1.902 -1.306", "H 1.366 -3.576 -1.052", "H 1.799 -2.595 -3.203", "H -1.193 1.075 -0.193", "H 0.124 4.091 -0.629", "H -2.156 3.414 -1.038", "H -0.478 3.225 -2.777", "H 2.756 0.221 0.689", "H 1.247 -0.007 1.352", "H -2.653 -3.710 4.095", "H -2.791 -2.301 3.468", "H -1.374 -2.756 0.570", "H 0.328 2.510 2.403", "H -0.529 -1.619 1.917", "H -1.580 -3.267 2.036", "H -2.400 -1.027 -0.077", "H -3.063 -2.048 -1.046", "H 0.896 3.679 1.564", "H 1.792 1.528 1.129"], "saddle 1": ["Si -1.257 2.412 -1.795", "N -0.310 1.375 -0.757", "Si -0.889 0.636 0.692", "N 0.306 -0.154 1.616", "Si 0.031 -1.091 3.045", "N -2.526 0.194 0.893", "Si -3.469 -1.122 0.257", "N -1.014 2.242 1.719", "O -0.914 -1.339 -0.618", "O 1.013 -3.083 0.315", "S 2.356 -2.852 -0.228", "O 2.774 -1.409 0.287", "O 3.342 -3.774 0.311", "O 2.362 -2.776 -1.695", "O 2.229 2.624 -0.181", "O 3.112 0.374 -1.500", "O 0.805 -0.756 -2.774", "H -2.216 1.654 -2.638", "H -0.341 3.168 -2.682", "H -2.017 3.346 -0.931", "H 2.417 2.544 0.767", "H 1.156 -0.427 1.113", "H -0.738 -0.269 4.014", "H -0.744 -2.338 2.815", "H 1.346 -1.453 3.627", "H -3.083 0.823 1.472", "H -3.035 -2.460 0.718", "H -4.831 -0.888 0.816", "H -3.600 -1.117 -1.219", "H -1.689 2.929 1.363", "H -0.105 2.717 1.756", "H -0.295 -2.005 -0.235", "H -1.281 2.060 2.694", "H 1.297 2.317 -0.280", "H 2.929 -0.715 -0.472", "H 2.874 1.218 -1.038", "H -0.568 -1.178 -1.520", "H 2.377 0.211 -2.126", "H 0.259 0.735 -1.322", "H 0.620 -0.805 -3.724", "H 1.318 -1.567 -2.552"], "intermediate 1": ["Si -0.212 2.465 -2.011", "N 0.273 1.258 -0.858", "Si -0.676 0.697 0.500", "N 0.209 -0.108 1.750", "Si -0.275 -0.423 3.372", "N -2.387 0.870 0.573", "Si -3.611 -0.268 0.108", "N -0.457 2.458 1.402", "O -0.987 -1.001 -0.390", "O 2.334 -3.053 -1.041", "S 2.905 -1.723 -1.251", "O 2.810 -1.060 0.192", "O 4.309 -1.746 -1.629", "O 2.095 -0.884 -2.145", "O 0.017 -3.276 0.430", "O 2.917 1.533 0.188", "O -0.493 -1.335 -2.952", "H -1.301 2.012 -2.916", "H 0.960 2.828 -2.843", "H -0.696 3.660 -1.278", "H 0.243 -3.326 1.372", "H 0.938 -0.734 1.398", "H -1.033 0.751 3.875", "H -1.155 -1.617 3.521", "H 0.922 -0.645 4.222", "H -2.760 1.727 0.977", "H -3.533 -1.557 0.840", "H -4.907 0.373 0.461", "H -3.637 -0.559 -1.347", "H -0.860 3.253 0.896", "H 0.538 2.664 1.525", "H -0.887 -1.102 -1.385", "H -0.874 2.476 2.338", "H 0.882 -3.253 -0.044", "H 2.948 -0.050 0.163", "H 2.006 1.666 -0.177", "H -0.629 -1.851 0.017", "H 3.516 1.939 -0.458", "H 0.752 0.486 -1.338", "H 0.481 -1.305 -2.814", "H -0.685 -2.240 -3.243"], "saddle 2": ["Si -3.289 1.430 0.383", "N -1.986 1.341 -0.763", "Si -0.424 0.659 -0.569", "N 0.907 1.428 0.200", "Si 1.232 3.103 0.428", "N -0.093 -1.022 -1.090", "Si -1.425 -1.982 -1.778", "N 0.122 1.325 -2.349", "O 2.525 -0.419 -2.407", "O 3.316 -1.770 -0.117", "S 2.516 -1.940 1.106", "O 2.367 -0.651 1.812", "O 3.021 -2.994 1.977", "O 1.094 -2.397 0.664", "O -1.415 -2.555 1.789", "O -1.063 -0.021 1.133", "O 0.316 0.336 3.319", "H -2.917 2.116 1.644", "H -3.876 0.110 0.719", "H -4.344 2.239 -0.282", "H -2.176 1.833 -1.635", "H 1.430 0.811 0.835", "H 0.651 3.853 -0.714", "H 0.645 3.658 1.679", "H 2.697 3.337 0.484", "H 0.549 -1.734 -0.119", "H -1.812 -1.426 -3.097", "H -0.940 -3.370 -1.938", "H -2.569 -1.925 -0.850", "H 1.067 0.975 -2.562", "H -0.487 1.027 -3.119", "H 2.827 -0.952 -3.157", "H 0.684 -1.005 -1.772", "H 2.871 -0.877 -1.606", "H 0.162 2.348 -2.397", "H -1.542 -2.605 2.749", "H -0.463 -2.737 1.642", "H -1.313 -0.979 1.309", "H -0.558 0.252 1.964", "H 1.130 -0.064 2.932", "H 0.564 1.243 3.552"], "intermediate 2": ["Si -3.302 1.351 0.481", "N -2.035 1.315 -0.715", "Si -0.448 0.707 -0.558", "N 0.914 1.503 0.107", "Si 1.239 3.179 0.330", "N -0.099 -1.003 -1.160", "Si -1.472 -1.902 -1.952", "N -0.007 1.334 -2.393", "O 2.503 -0.473 -2.134", "O 2.723 -0.794 0.575", "S 2.390 -2.047 1.312", "O 2.098 -1.715 2.734", "O 3.494 -3.015 1.224", "O 1.153 -2.639 0.689", "O -1.333 -2.513 1.673", "O -0.928 -0.016 1.104", "O 0.482 0.358 3.204", "H -2.901 2.057 1.722", "H -3.795 0.001 0.841", "H -4.418 2.104 -0.146", "H -2.276 1.800 -1.579", "H 1.566 0.853 0.567", "H 0.422 3.938 -0.649", "H 0.894 3.667 1.694", "H 2.680 3.463 0.107", "H 0.298 -1.602 -0.384", "H -1.812 -1.143 -3.171", "H -0.954 -3.248 -2.261", "H -2.583 -1.934 -0.988", "H 0.953 1.057 -2.637", "H -0.618 0.996 -3.145", "H 3.001 -1.121 -2.652", "H 0.719 -0.958 -1.808", "H 2.736 -0.650 -1.189", "H -0.036 2.357 -2.451", "H -1.434 -2.615 2.631", "H -0.382 -2.713 1.477", "H -1.214 -0.974 1.289", "H -0.363 0.245 1.920", "H 1.139 -0.381 3.063", "H 1.006 1.173 3.229"], "saddle 3": ["Si -3.108 1.571 -0.531", "N -1.661 1.123 -1.383", "Si -0.061 0.722 -0.891", "N 1.175 1.819 -0.414", "Si 1.167 2.918 0.932", "N 0.302 -1.099 -1.157", "Si -1.027 -2.097 -1.894", "N 0.582 0.934 -2.792", "O 3.069 -0.700 -1.753", "O 3.120 -0.766 1.037", "S 2.136 -1.466 1.882", "O 2.745 -2.096 3.049", "O 1.337 -2.416 1.076", "O 1.140 -0.406 2.418", "O -2.472 -0.962 1.789", "O -0.471 0.415 0.809", "O -0.896 -1.568 3.935", "H -2.790 2.145 0.795", "H -4.037 0.428 -0.340", "H -3.810 2.587 -1.355", "H -1.781 1.265 -2.386", "H 1.872 2.073 -1.111", "H 2.081 4.031 0.572", "H -0.189 3.469 1.173", "H 1.646 2.323 2.202", "H 0.560 -1.563 -0.251", "H -1.338 -1.509 -3.211", "H -0.484 -3.464 -2.023", "H -2.170 -2.047 -0.967", "H 0.066 0.401 -3.501", "H 0.526 1.916 -3.083", "H 3.176 -0.756 -0.775", "H 1.186 -1.196 -1.694", "H 3.651 -1.386 -2.112", "H 1.567 0.657 -2.884", "H -2.000 -1.263 2.606", "H -2.686 -1.770 1.298", "H -1.286 -0.110 1.078", "H 0.366 0.032 1.583", "H -1.088 -1.059 4.737", "H -0.112 -1.133 3.532"], "intermediate 3": ["Si -2.299 -2.138 0.496", "N -0.884 -1.189 0.203", "Si 0.078 -0.157 1.190", "N 1.053 -0.846 2.456", "Si 1.557 -2.493 2.615", "N 1.618 -0.321 -0.098", "Si 3.215 0.253 0.515", "N -1.420 0.152 2.479", "O -0.639 -0.847 -2.845", "O -0.094 3.227 -2.504", "S 1.328 2.595 -2.257", "O 2.219 3.345 -3.118", "O 1.624 2.748 -0.823", "O 1.238 1.168 -2.609", "O -1.871 2.398 -0.877", "O 0.043 1.493 0.993", "O -3.018 0.285 -2.141", "H -2.477 -3.059 -0.651", "H -3.535 -1.326 0.655", "H -2.146 -2.924 1.749", "H -0.591 -1.252 -0.775", "H 0.996 -0.356 3.352", "H 1.891 -3.009 1.265", "H 0.513 -3.380 3.195", "H 2.752 -2.569 3.491", "H 1.405 0.137 -1.001", "H 4.015 0.680 -0.654", "H 3.870 -0.895 1.172", "H 3.015 1.370 1.453", "H -1.118 0.823 3.194", "H -1.724 -0.680 2.995", "H 0.000 -0.101 -2.856", "H 1.705 -1.316 -0.335", "H -0.543 -1.285 -3.704", "H -2.252 0.567 2.047", "H -0.814 2.870 -1.842", "H -2.322 1.618 -1.295", "H -1.376 2.046 -0.107", "H 0.680 1.939 0.387", "H -2.203 -0.163 -2.480", "H -3.487 0.592 -2.931"], "saddle 4": ["Si -1.786 -2.812 0.857", "N -0.800 -1.628 0.076", "Si 0.338 -0.543 0.719", "N 1.212 -1.038 2.096", "Si 1.336 -0.366 3.686", "N 1.722 -0.734 -0.558", "Si 3.345 -0.039 -0.105", "N -1.566 0.005 2.492", "O -1.287 -0.841 -2.819", "O -0.106 2.634 -3.152", "S 1.194 1.979 -2.791", "O 2.270 2.516 -3.627", "O 1.482 2.222 -1.346", "O 1.057 0.499 -2.988", "O -2.459 1.899 -0.007", "O 0.072 1.064 0.534", "O -2.292 1.523 -2.520", "H -1.954 -3.973 -0.053", "H -3.146 -2.315 1.200", "H -1.130 -3.251 2.111", "H -0.977 -1.511 -0.930", "H 1.714 -1.921 1.973", "H 1.147 1.101 3.618", "H 2.691 -0.672 4.209", "H 0.345 -0.921 4.645", "H 1.431 -0.335 -1.484", "H 4.026 0.326 -1.361", "H 4.066 -1.126 0.587", "H 3.141 1.118 0.780", "H -1.391 0.902 2.948", "H -1.821 -0.651 3.234", "H -0.397 -0.435 -2.981", "H 1.833 -1.740 -0.741", "H -1.503 -1.349 -3.616", "H -2.403 0.142 1.923", "H -2.562 2.836 0.221", "H -2.415 1.688 -1.508", "H -1.543 1.652 0.277", "H 0.596 1.546 -0.175", "H -2.067 0.539 -2.641", "H -1.412 2.009 -2.782"], "the products' complex": ["Si 1.841 2.610 -1.832", "N 0.663 1.213 -1.886", "Si 1.142 -0.274 -0.921", "N 2.493 -1.025 -1.609", "Si 2.521 -2.454 -2.602", "N 1.471 0.379 0.604", "Si 2.650 -0.051 1.798", "N -1.413 -0.591 2.730", "O -0.095 -1.312 -1.079", "O -3.129 1.205 0.330", "S -2.072 2.269 0.419", "O -1.526 2.490 -0.952", "O -0.973 1.779 1.303", "O -2.650 3.508 0.955", "O -2.591 -0.746 -1.417", "O -4.240 -0.215 2.366", "O -0.494 -2.834 1.234", "H 1.581 3.326 -0.574", "H 1.547 3.436 -3.020", "H 3.198 2.035 -1.884", "H 0.469 0.945 -2.862", "H 3.405 -0.608 -1.423", "H 3.903 -2.599 -3.118", "H 1.573 -2.332 -3.736", "H 2.160 -3.673 -1.835", "H 0.705 0.981 0.947", "H 2.219 -1.190 2.653", "H 2.877 1.122 2.676", "H 3.912 -0.432 1.123", "H -1.059 -1.429 2.218", "H -0.999 -0.558 3.667", "H -1.062 -1.048 -1.233", "H -1.170 0.281 2.206", "H -2.823 -0.004 -0.793", "H -4.688 0.358 3.006", "H -2.773 -0.401 -2.305", "H -2.449 -0.624 2.801", "H -3.925 0.392 1.650", "H -0.261 1.610 -1.522", "H 0.372 -3.145 1.541", "H -0.312 -2.392 0.375"], "saddle 5": ["Si -0.038 3.084 -0.340", "N 0.425 1.616 0.645", "Si 0.885 0.109 -0.333", "N 2.470 0.449 -0.808", "Si 3.574 1.782 -0.608", "N -0.407 0.093 -1.421", "Si -0.430 -0.216 -3.128", "N 0.716 -1.073 1.045", "O -2.977 0.145 0.052", "O -1.765 1.101 4.665", "S -1.369 0.319 3.486", "O 0.107 0.091 3.475", "O -2.079 -0.985 3.447", "O -1.706 1.089 2.228", "O -1.934 -2.234 0.997", "O 1.405 -1.995 -1.422", "O -0.596 -3.732 -0.922", "H 0.223 4.246 0.531", "H -1.467 2.937 -0.660", "H 0.812 3.103 -1.544", "H 1.152 1.863 1.331", "H 2.864 -0.277 -1.409", "H 3.002 2.721 0.385", "H 3.787 2.499 -1.888", "H 4.880 1.279 -0.121", "H -1.342 0.207 -0.999", "H 0.905 0.082 -3.693", "H -0.804 -1.612 -3.468", "H -1.441 0.684 -3.738", "H -2.002 -1.943 1.938", "H 0.642 -0.629 1.999", "H -1.205 -3.825 -1.670", "H -3.907 0.405 -0.027", "H 1.483 -1.753 1.073", "H -2.407 -1.518 0.514", "H -0.169 -1.621 0.944", "H -2.647 0.538 0.899", "H 0.676 -2.662 -1.291", "H 2.225 -2.467 -1.208", "H -1.122 -3.295 -0.215", "H -0.420 1.395 1.263"], "intermediate 4": ["Si -2.811 -0.693 2.343", "N -2.433 0.044 0.813", "Si -0.880 0.368 0.158", "N 0.143 1.720 0.399", "Si 0.397 3.284 -0.305", "N -0.226 -0.953 -0.983", "Si -1.290 -2.405 -1.232", "N -1.703 1.192 -1.443", "O 3.678 1.399 0.461", "O 1.100 -1.873 3.099", "S 1.256 -0.961 1.971", "O 1.959 0.275 2.343", "O -0.188 -0.559 1.559", "O 1.860 -1.598 0.793", "O 3.124 0.724 -2.140", "O -0.260 -4.281 2.594", "O 0.613 0.645 -3.157", "H -2.215 0.014 3.502", "H -2.435 -2.124 2.416", "H -4.290 -0.605 2.467", "H -3.248 0.404 0.319", "H 0.776 1.577 1.191", "H -0.902 3.944 -0.596", "H 1.157 3.236 -1.579", "H 1.159 4.092 0.676", "H 0.053 -0.532 -1.901", "H -0.554 -3.304 -2.143", "H -2.538 -1.913 -1.845", "H -1.508 -3.018 0.088", "H -2.154 2.092 -1.242", "H -2.440 0.606 -1.850", "H 3.075 1.012 1.134", "H 3.672 2.352 0.637", "H 0.669 -1.287 -0.564", "H -1.022 1.344 -2.203", "H 3.276 0.992 -1.199", "H 3.773 1.227 -2.653", "H -1.082 -3.985 2.172", "H 0.222 -3.447 2.781", "H 0.671 0.266 -4.047", "H 1.547 0.727 -2.833"], "saddle 6": ["Si 1.700 0.468 3.699", "N 1.459 0.238 2.001", "Si 0.106 0.376 0.912", "N -1.217 0.682 1.914", "Si -2.899 0.991 1.575", "N 0.735 1.763 -0.109", "Si 1.918 2.899 0.685", "N 0.339 -1.254 0.110", "O 0.247 -2.807 -3.256", "O -1.692 -1.503 -1.814", "S -1.926 -0.023 -1.917", "O -1.099 0.527 -3.006", "O -1.470 0.570 -0.601", "O -3.345 0.269 -2.100", "O 1.596 0.905 -2.539", "O 2.286 -1.671 -1.890", "O -3.034 -3.014 0.098", "H 2.044 -0.805 4.384", "H 0.447 1.003 4.282", "H 2.801 1.431 3.959", "H 2.294 -0.153 1.553", "H -0.995 0.717 2.910", "H -3.147 2.215 0.780", "H -3.482 1.225 2.926", "H -3.621 -0.159 0.990", "H -0.085 2.284 -0.452", "H 1.387 3.263 2.011", "H 1.950 4.074 -0.212", "H 3.229 2.233 0.738", "H 0.454 -1.973 0.836", "H 1.196 -1.323 -0.490", "H 0.202 -2.544 -4.188", "H -0.490 -2.320 -2.815", "H 0.673 0.733 -2.839", "H 1.161 1.404 -1.028", "H -0.443 -1.549 -0.508", "H 1.978 0.011 -2.384", "H 1.646 -2.178 -2.455", "H 3.113 -2.175 -1.877", "H -2.597 -2.462 -0.589", "H -3.421 -2.369 0.709"]}, "run_times": ["search by a learned potential (OrbMol-v2) plus a model of solvation (41 atoms): 1,436 s on 32 vCPUs (AMD EPYC).", "convergence of saddles, with the descents to their ends, by B3LYP-D4 in C-PCM water, in PySCF, 10 runs (41 atoms): 687 to 3,609 s each on 16 vCPUs (AMD EPYC, Intel Xeon).", "relaxation of the lowest candidates by B3LYP-D4 in C-PCM water, in PySCF, 6 runs (41 atoms): 1,005 to 1,891 s each on 16 vCPUs (AMD EPYC, Intel Xeon).", "vibrations by B3LYP-D4 in C-PCM water, in PySCF, 24 runs (41 atoms): 1,112 to 2,374 s each on 32 vCPUs (AMD EPYC, Intel Xeon).", "def2-TZVPD single points in PySCF, in four functionals in SMD water, and in ωB97M-V also in C-PCM and a vacuum, 14 runs (41 atoms): 800 to 1,378 s each on 16 vCPUs (AMD EPYC, Intel Xeon).", "search by a learned potential (OrbMol-v2) plus a model of solvation, 5 runs (19 to 22 atoms): 302 to 861 s each on 16 vCPUs (AMD EPYC, Intel Xeon).", "relaxation of the lowest candidates by B3LYP-D4 in C-PCM water, in PySCF, 7 runs (19 to 22 atoms): 45 to 413 s each on 8 vCPUs (AMD EPYC, Intel Xeon).", "vibrations by B3LYP-D4 in C-PCM water, in PySCF, 4 runs (19 to 22 atoms): 285 to 590 s each on 16 vCPUs (AMD EPYC).", "def2-TZVPD single points in PySCF, in four functionals in SMD water, and in ωB97M-V also in C-PCM and a vacuum, 6 runs (3 to 22 atoms): 14 to 417 s each on 4 vCPUs (AMD EPYC, Intel Xeon).", "search by a learned potential (OrbMol-v2) plus a model of solvation, 2 runs (3 to 4 atoms): 10 to 14 s each on 4 vCPUs (AMD EPYC).", "relaxation of the lowest candidates by B3LYP-D4 in C-PCM water, in PySCF, 2 runs (3 to 4 atoms): 17 to 19 s each on 4 vCPUs (AMD EPYC, Intel Xeon).", "vibrations by B3LYP-D4 in C-PCM water, in PySCF, 2 runs (3 to 4 atoms): 7 to 12 s each on 4 vCPUs (AMD EPYC)."]}